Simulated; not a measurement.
{"formula": "SrSnO3", "space_group": "Cmcm", "property": "point defect", "of": {"defect": "Sn on Sr's site"}, "method": {"name": "DD-RSH-CAM supercell at one k-point, with the atoms held where r²SCAN left them after a search in PBEsol, and corrected for its size", "program": "VASP 6.6.1, with our DFT code for the band gap and the permittivities, and pydefect 0.10.1 for the correction"}, "notes": ["Charges from +2 to 0 were calculated, in a supercell of 50 atoms whose images lie 9.5 Å apart. There, at one mean-value k-point, away from Γ, VASP relaxed twelve defect structures with PBEsol, and then, with r²SCAN, the best at each charge that the defect held. A relaxation stops, often at its first step in the second functional, once it is predicted to gain under 4 meV more in the first or 8 meV in the second, and that gain is counted. One that runs out of steps may have up to 50 meV left. The size correction (after Kumagai and Oba) uses a static permittivity of 11.0 to 13.3 by axis.", "VASP then ran DD-RSH-CAM on three of the defect's structures and on the perfect cell, with the atoms held. Those are the states that were stable in r²SCAN or might become so, and the hybrid hasn't tested any other charge. The valence-band top is the perfect cell's highest level, moved by r²SCAN's step from its k-point to the true top, and the gap of 5.5 eV is DD-RSH-CAM's by our DFT code. These values leave out spin–orbit coupling, which hardly changes the ground state's gap. DD-RSH-CAM's share of exact exchange falls from 100% at short range to 25% at long range, which is the inverse of the crystal's electronic permittivity, and is half way between at 0.3 Å.", "Only the nearest neighbours are listed, so longer bonds may be left out.", "In our tests on nine oxides of Zn, Cd or main-group metals, DD-RSH-CAM's gap was always wider than the measured one, by 0.7 eV on average. So this gap may be too wide, and levels may lie nearer one edge or both than is given.", "The remaining notes are on the crystal's structure and ground state.", "The gap in r²SCAN is typically 20 to 30% too narrow, by our tests."], "caution": "Some of these results are doubtful; see the notes after them.", "structure": {"cell": {"a": 3.187, "b": 10.78, "c": 7.706}, "sites": [["Sr", "4c", 0, 0.2562, 0.25], ["Sn", "4a", 0, 0, 0], ["O", "4c", 0, 0.9337, 0.25], ["O", "8f", 0, 0.3748, 0.5489]], "relaxed_in": "r²SCAN", "starting_structure": "a calculated one from the Alexandria database"}, "values": {"host_band_gap_eV": 5.47, "stable_charges": null, "transition_levels": [{"charges": "+2/0", "above_valence_band_eV": 3.24, "below_conduction_band_eV": 2.22}]}, "ground_state": {"method": "r²SCAN", "program": "our DFT code", "energy_above_hull_meV_per_atom": 68, "magnetic_order": "none"}, "notes_on_the_results": {"notes": ["The study in r²SCAN has these doubts. A separate search, for the crystal's doping limits, found this defect lower, with a formation energy at the valence-band top of −4.29 eV at a charge of +3. So which charges are stable isn't settled, nor is any level or energy that this undercuts. The hybrid ran only on its structures, so a level beside a charge of +3 isn't settled here either.", "As the Fermi level rises through the gap, the defect's charge seems to go from +2 to 0. (+2/0) lies 3.24 eV above the valence-band top and 2.22 eV below the conduction-band bottom. It takes more than one electron at once (negative U), and there the charge +1 lies 0.27 eV higher. No negative state was found to be stable in the gap.", "Counting from the valence-band top, the study from r²SCAN's energies, in HSE06's gap of 4.1 eV, has (+2/0) at 2.36 eV. That puts (+2/0) 1.77 eV below HSE06's conduction-band bottom.", "At a charge of +2, it has 7 O at 2.09 to 2.69 Å, where Sr had 8 O at 2.49 to 2.63 Å (of which 1 O is now 2.91 Å away), and lies 0.3 Å off the site, and 2 O atoms have moved 0.6 to 0.7 Å towards the defect's site. At a charge of 0, it has 4 O at 2.16 to 2.42 Å, where Sr had 8 O at 2.49 to 2.63 Å (of which 4 O are now 2.95 Å away), and lies 0.4 Å off the site.", "At a charge of +2, DD-RSH-CAM leaves a force of 0.8 eV/Å, net of any in the perfect cell, on an atom, so that state might gain up to some tenths of an eV by relaxing.", "No run was made at a negative charge, since the search stops where PBEsol shows no level of the defect's own for more electrons, so such a state isn't ruled out.", "The remaining notes are on the crystal's structure and ground state.", "The crystal lies 68 meV per atom above another structure of this formula, a measured one (COD 9014162) in space group Pnma."], "on_the_method": {"known_error": "This sort of defect wasn't checked systematically, but donors' levels deeper than 0.1 eV were 0.4 eV from measured ones on average, and anion vacancies' 0.2 eV."}}, "run_times": {"this_property": ["Our DFT code, r²SCAN DFPT permittivity and Born charges with their ground state (10 atoms, 80 k-points, further k-points of its own for the field's response): 11 s on 16 vCPUs (Intel Xeon).", "Our DFT code, RPA@r²SCAN dielectric matrix at one q-point with its ground state (10 atoms, 5 k-points, 1,188 empty bands, 150 eV screening cutoff): 17 s on 16 vCPUs (Intel Xeon).", "Our DFT code, DD-RSH-CAM single point (10 atoms, 48 k-points): 11 s on 16 vCPUs (AMD EPYC).", "Our DFT code, DD-RSH-CAM's screened stand-in single point with band energies (10 atoms, 48 k-points, bands at 1 k-point): 23 s on 16 vCPUs (Intel Xeon).", "Our DFT code, r²SCAN single point (10 atoms, 80 k-points): 4 s on 4 vCPUs (AMD EPYC).", "Our DFT code, HSE06 single point with band energies (10 atoms, 48 k-points, bands at 1 k-point): 31 s on 16 vCPUs (Intel Xeon).", "Our DFT code, r²SCAN single point with band energies (10 atoms, 144 k-points, bands at 4 k-points): 9 s on 4 vCPUs (Intel Xeon).", "Our DFT code, r²SCAN DFPT Γ-point phonons, permittivity and Born charges with their ground state (10 atoms, 80 k-points, further k-points of its own for the field's response): 31 s on 16 vCPUs (Intel Xeon).", "pydefect, finite-size charge corrections, 11 runs: 1 to 3 s each on 4 vCPUs (AMD EPYC), summing to 22 s.", "Its runs, timed or not, include those on the perfect crystal, and the semilocal search for the defect's structures."]}}